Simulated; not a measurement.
{"formula": "RbZn4AsP2", "space_group": "P4/mmm", "property": "band gap", "method": {"name": "HSE06, without phonons or spin–orbit coupling, but for the values that name the coupling", "program": "dft", "known_error": "In our tests on 150 semiconductors to which it gave 1 to 4 eV, HSE06 missed the measured gap by 0.3 eV on average, and was up to about 1 eV too narrow in ionic ones."}, "notes": ["In our tests on 16 gaps under 4 eV, HSE06 with the coupling was 0.2 eV narrower than measured on average, and it can be 1 eV narrower in an ionic crystal."], "values": {"band_gap_eV": 1.03, "gap_type": "direct", "valence_top_at": "Γ", "conduction_bottom_at": "Γ", "least_direct_gap_eV": 1.03, "band_gap_with_spin_orbit_eV": 0.98}, "structure": {"cell": {"a": 4.069, "c": 10.285}, "sites": [["Rb", "1a", 0, 0, 0], ["Zn", "4i", 0, 0.5, 0.3383], ["As", "1b", 0, 0, 0.5], ["P", "2h", 0.5, 0.5, 0.2143]], "relaxed_in": "r²SCAN", "starting_structure": "a calculated one, made by putting other elements into a structure from the Materials Project or the Crystallography Open Database and relaxing it with the learned potential PET-OMat"}, "ground_state": {"method": "r²SCAN", "program": "dft", "energy_above_hull_meV_per_atom": 12, "band_gap_eV": 0.57, "magnetic_order": "none"}, "notes_on_the_results": {"notes": ["The gap with spin–orbit coupling is HSE06's, less the 0.05 eV that the coupling takes from the gap in r²SCAN on this structure.", "The remaining notes are on the crystal's structure and ground state.", "Another structure of this formula, one from our own calculations in space group P4mm, lies 11 meV per atom below the crystal."]}, "run_times": {"this_property": ["HSE06 single point with band energies (8 atoms, 147 k-points, bands at 3 k-points): 19 s on 16 vCPUs (Intel Xeon).", "r²SCAN+SOC single point with band energies (8 atoms, 100 k-points, with a search for the band edges over many further k-points): 7 s on 16 vCPUs (Intel Xeon).", "Together these used 6.9 vCPU-minutes.", "Of these, the runs added for a study of the band edges with spin–orbit coupling (methods run: r²SCAN+SOC) used 1.9 vCPU-minutes.", "A calculation may also rest on runs that weren't added for it."]}}